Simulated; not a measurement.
{"molecule": "YCl2(NEt2)", "what": "The cross section and rate for the ionisation of dichloro(diethylamido)yttrium by electrons, with its polarisability, in the gas", "formula": "C4H10Cl2NY", "ligands": {"NEt2": "diethylamido"}, "about": "Each species is calculated as one molecule in vacuum, in its lowest form found. Molecules are chosen to fill series, and some have never been made.", "note": "YCl2(NEt2) has 2 further Y–C contacts at a bonding distance (2.93, 2.98 Å).", "series": ["The ions of MCl2(NEt2), in the gas", "The ions of YCl2X, in the gas"], "method": {"structure": "The lowest form found of the neutral, a singlet, from starts that the learned potential OrbMol-v2 proposed. It was relaxed in ωB97X-D3(BJ), in PySCF.", "cross_section": "The binary-encounter-Bethe (BEB) model of Kim and Rudd (Phys. Rev. A 50, 3954), a formula with no fitted constant, on the binding and kinetic energies of Hartree–Fock orbitals from PySCF 2.15.1. Those are in def2-TZVP. The level with the largest share (99%) of the orbital that ωB97X-D3(BJ)'s ion lacks is moved to ωB97M-V's vertical ionisation energy, as is any that lies above that, and the others keep Hartree–Fock's energies, which are often too deep. The rates depend strongly on those levels, so they're rougher than the peak. It's the total over all the ions that a collision gives, but leaves out excitation followed by autoionisation. Orbitals of like energies are listed together. Atoms beyond Ne have that basis uncontracted, and SBKJC core potentials, after Huo and Kim (Chem. Phys. Lett. 319, 576). Ionisation from those cores is left out.", "on_G₀W₀'s_levels": "The same sum, on ωB97X-D3(BJ)'s orbitals in that basis, with their binding energies from PySCF's G₀W₀ (density-fitted, by analytic continuation), and with no level moved. Each estimates a band of the photoelectron spectrum, without spin–orbit coupling, though beyond about 20 eV a real band often breaks up into satellites. Levels that DFT puts deeper than 40 eV only keep DFT's energies, and are marked so. A level's make-up is Löwdin's, in the free atoms' orbitals.", "dipole_and_polarisability": "ωB97M-V without its VV10 term, in PySCF, with all electrons in x2c-TZVPPall and diffuse functions. The polarisability is the electronic part alone, from the dipole in small static fields."}, "checks_against_measurements": ["On 1 measured peak cross section of a transition metal's compound, BEB on Hartree–Fock's levels is off by 0.30 Å² (2.0%), but that is too few to judge. BEB on G₀W₀'s levels is off by 9.7%.", "The rates, and the cross sections away from the peak, aren't checked.", "On 23 measured first photoelectron bands of transition metals' compounds (mostly closed shells), G₀W₀ is off by a mean of 0.25 eV (2.6%) and at most 0.7 eV, which passes the limit of 5% that was set beforehand. Their deeper levels aren't checked.", "On 16 measured polarisabilities (of hydrides, halides, three metallocenes and OsO4), ωB97M-V is off by a mean of 0.31 Å³ (3.6%), which passes the limit of 6% that was set beforehand, as do its trends. It had no case like this one, so this counts as unchecked."], "vertical_ionisation_energy_eV": {"ωB97M-V": 8.09, "PBE0-D3(BJ)": 7.93, "r²SCAN-D4": 7.84, "B2GP-PLYP-D3(BJ)": 8.12, "CCSD(T)": 8.21}, "Hartree–Fock_orbitals_[binding_eV,kinetic_eV,electrons]": [[9.3, 38.8, 2, "moved to the ionisation energy"], [11.6, 34.1, 2], [11.8, 22.1, 6], [12.2, 30.9, 2], [12.4, 24.7, 2], [13.0, 24.2, 2], [13.7, 40.7, 2], [14.0, 28.5, 2], [14.9, 29.4, 4], [15.7, 29.1, 2], [16.4, 31.8, 2], [17.2, 24.4, 2], [18.0, 29.5, 2], [18.1, 24.1, 2], [21.8, 36.5, 2], [23.5, 36.9, 2], [26.8, 38.5, 2], [27.9, 16.0, 4], [28.9, 35.7, 2], [32.1, 44.9, 2], [36.5, 35.4, 6], [61.4, 24.3, 2], [306.5, 436.0, 8], [422.1, 601.8, 2]], "BEB_cross_section_Å²": {"10 eV": 0.375, "12 eV": 0.831, "15 eV": 3.31, "20 eV": 8.33, "30 eV": 15.4, "50 eV": 21.4, "70 eV": 22.6, "100 eV": 22.0, "200 eV": 17.4, "500 eV": 10.1, "1000 eV": 6.12}, "its_peak": {"eV": 74, "Å²": 22.6}, "BEB_rate_coefficient_for_Maxwellian_electrons_m³_per_s": {"kT = 2 eV": {"value": 6.4e-16, "with_the_methods'_highest_and_lowest_ionisation_energies": [6.1e-16, 7.2e-16]}, "kT = 3 eV": {"value": 4.8e-15, "with_the_methods'_highest_and_lowest_ionisation_energies": [4.7e-15, 5.1e-15]}, "kT = 5 eV": {"value": 3e-14, "with_the_methods'_highest_and_lowest_ionisation_energies": [3e-14, 3.1e-14]}, "kT = 10 eV": {"value": 1.6e-13, "with_the_methods'_highest_and_lowest_ionisation_energies": [1.6e-13, 1.6e-13]}}, "on_G₀W₀'s_levels": {"G₀W₀_levels_[binding_eV,kinetic_eV,electrons,make-up]": [[8.4, 39.5, 2, "66% N 2p"], [10.6, 37.3, 2, "43% Cl 3p, 31% N 2p"], [11.0, 22.6, 4, "96% Cl 3p"], [11.2, 22.1, 2, "88% Cl 3p"], [11.3, 29.6, 2, "53% Cl 3p"], [11.6, 24.9, 2, "86% Cl 3p"], [12.0, 24.2, 2, "83% Cl 3p"], [12.8, 41.7, 2, "69% C 2p"], [13.2, 29.2, 2, "51% C 2p, 46% H 1s"], [14.0, 30.0, 4, "54% C 2p, 38% H 1s"], [14.7, 29.6, 2, "55% C 2p, 30% H 1s"], [15.2, 32.5, 2, "68% C 2p"], [16.2, 24.9, 2, "63% C 2p, 32% H 1s"], [16.7, 24.7, 2, "59% C 2p, 25% H 1s"], [16.7, 29.8, 2, "57% C 2p, 20% H 1s"], [19.5, 37.2, 2, "34% C 2p, 28% H 1s"], [21.1, 38.2, 2, "38% C 2s, 33% H 1s"], [23.3, 15.9, 4, "90% Cl 3s"], [23.6, 39.4, 2, "41% C 2s, 28% H 1s"], [25.3, 36.6, 2, "56% C 2s, 24% H 1s"], [27.4, 45.6, 2, "34% C 2s, 32% N 2s"], [32.9, 35.4, 6, "95% Y 4p"], [54.4, 24.5, 2, "98% Y 4s", "DFT's"], [280.5, 435.5, 8, "99% C 1s", "DFT's"], [391.2, 601.3, 2, "100% N 1s", "DFT's"]], "BEB_cross_section_Å²": {"10 eV": 0.286, "12 eV": 1.23, "15 eV": 4.43, "20 eV": 10.2, "30 eV": 18.1, "50 eV": 24.4, "70 eV": 25.5, "100 eV": 24.6, "200 eV": 19.2, "500 eV": 11.1, "1000 eV": 6.69}, "its_peak": {"eV": 70, "Å²": 25.5}, "BEB_rate_coefficient_for_Maxwellian_electrons_m³_per_s": {"kT = 2 eV": 7.7e-16, "kT = 3 eV": 5.9e-15, "kT = 5 eV": 3.7e-14, "kT = 10 eV": 1.9e-13}, "agreement": "Its first level, at 8.39 eV, is 4% above ωB97M-V's vertical ionisation energy. Its peak is 13% above that on Hartree–Fock's levels, and its rate at kT = 3 eV is 24% above theirs."}, "in_ωB97M-V": {"dipole_moment_D": 4.01, "mean_polarisability_Å³": 18.5}, "atoms_in_ωB97X-D3(BJ)_Å": "Y 0.000 0.000 0.000; Cl -0.349 0.161 -2.447; Cl 0.211 1.903 1.572; C -2.248 -1.731 0.913; C -1.062 -2.657 1.196; N 0.126 -1.941 0.811; C 1.421 -2.549 0.963; C 2.450 -1.536 0.454; H -2.167 -0.799 1.510; H -2.306 -1.485 -0.167; H -3.220 -2.173 1.174; H -1.056 -2.932 2.270; H -1.187 -3.601 0.627; H 1.515 -3.490 0.384; H 1.647 -2.802 2.020; H 2.281 -1.307 -0.620; H 2.415 -0.601 1.052; H 3.487 -1.893 0.520", "run_times": ["ωB97X-D3(BJ) relaxations of a neutral species, with its vibrations, and its single points in four functionals and with spin–orbit coupling, and its ions at that structure, its Hartree–Fock orbitals and its dipole in small fields, in PySCF (18 atoms): 1,347 s on 8 vCPUs (AMD EPYC).", "ωB97X-D3(BJ) single points of a neutral and its cation, with the neutral's Hartree–Fock orbitals and G0W0 levels, in PySCF (18 atoms): 619 s on 8 vCPUs (AMD EPYC)."]}